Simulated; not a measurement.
{"formula": "Ba3Pb5", "space_group": "Cmcm", "property": "orbital make-up of the electronic states", "method": {"name": "r²SCAN, with Löwdin's projections of the states", "program": "our DFT code", "known_error": "In our tests on 61 crystals, our DFT code and VASP agreed within 0.05 eV on a centre and 1 point on a share nine times in ten, but another choice of orbitals often changes a share by 10 to 60% of itself, and typically moves a centre by 0.1 eV, or by 0.3 for an early metal's d and 0.7 for a metal's p."}, "notes": ["Our DFT code projects the states on free atoms' orbitals, made orthogonal by Löwdin's method, and our own script averages over energy, so counts and shares are approximate.", "A shell's centre is the mean energy of the middle 80% of its filled states, over all its element's atoms, and its marks are the means around their 10% and 90% points. Its count includes its share of the bonds, so a formally empty shell has one too.", "Energies are from the Fermi level, and states are counted down to −17 eV. A shell may have gaps between its marks, so its centre is a mean and needn't be a level. Weight in a distant band can pull a mark far out, and the centre too.", "Densities of states are of both spins, and are converged to about 5%, except beside narrow peaks and in dips. Those at the Fermi level are averaged over about 0.1 eV, so beside a steep edge they take in its tail.", "The rest of the states lies in shells that aren't named, such as most elements' outer s, or in no orbital, as between the atoms. Most metals' empty p shells aren't projected on, so their neighbours' counts and shares take in part of that weight.", "The empty d shell of Ba is projected on for the shares, and not for the counts.", "The d shell of Ba is wide enough to take in part of the neighbours' states, so its weight at the Fermi level can be too high.", "These states are calculated without spin–orbit coupling, which would split Ba 5p and Pb 6p."], "values": {"filled_shells": {"Ba 5p": {"electrons_per_atom": 5.9, "centre_eV": -14.24, "lower_mark_eV": -14.4, "upper_mark_eV": -14.1}, "Pb 6s": {"electrons_per_atom": 1.7, "centre_eV": -8.42, "lower_mark_eV": -10.6, "upper_mark_eV": -5.8}, "Pb 6p": {"electrons_per_atom": 3.0, "centre_eV": -1.9, "lower_mark_eV": -6.2, "upper_mark_eV": -0.6}}, "states_at_the_fermi_level_per_eV_per_atom": 0.52, "mean_states_per_eV_per_atom_in_ranges_from_the_fermi_level": {"−1.5 to 0 eV": 0.57, "−0.3 to 0 eV": 0.55, "0 to 0.3 eV": 0.42, "0 to 1.5 eV": 0.6}, "shares_at_the_fermi_level_percent": {"Pb 6p": 52, "Ba 5d": 39, "Pb 6s": 3, "the rest": 5}, "states_at_the_fermi_level_per_eV_per_atom_of_its_element": {"Ba 5d": 0.55, "Pb 6s": 0.023, "Pb 6p": 0.43}}, "structure": {"cell": {"a": 11.305, "b": 9.227, "c": 11.459}, "sites": [["Ba", "4c", 0, 0.1401, 0.25], ["Ba", "8e", 0.2945, 0, 0], ["Pb", "4c", 0, 0.5439, 0.25], ["Pb", "8f", 0, 0.1944, 0.5556], ["Pb", "8g", 0.1984, 0.7872, 0.25]], "relaxed_in": "r²SCAN", "starting_structure": "a measured one from the Crystallography Open Database"}, "ground_state": {"method": "r²SCAN", "program": "our DFT code", "energy_above_hull_meV_per_atom": 5, "magnetic_order": "none"}, "notes_on_the_results": {"notes": ["Within 1.5 eV of the Fermi level the density of states, per eV and atom and averaged over about 0.1 eV, is highest (0.95) at −1.00 eV. It stays above half of that from −2.98 to −0.83 eV, which reaches beyond those 1.5 eV. Within 1.5 eV of the Fermi level it is lowest (0.043) at −0.65 eV."]}, "run_times": {"this_property": ["Our DFT code, r²SCAN single point with density of states, 2 runs (16 atoms, 75 k-points, 486-point k-mesh for the density of states): 59 to 68 s each on 16 vCPUs (AMD EPYC).", "Of these, the runs added for the analysis of the shells (methods run: r²SCAN) used 18 vCPU-minutes.", "Of these, the runs added for the analysis of the Fermi level (methods run: r²SCAN) used 16 vCPU-minutes.", "A calculation may also rest on runs that weren't added for it."]}}